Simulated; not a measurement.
{"formula": "ZrTi2Ni4P4", "space_group": "Pm", "property": "plasma frequency and Fermi velocity", "method": {"name": "r²SCAN", "program": "The DFT code and BoltzTraP2 26.3.1", "known_error": "In our tests on 28 metals, its plasma frequencies missed the measured ones by 13% in the median and were mostly too high, most of all in the magnets Fe and FeSn, at 1.7 and 2.6 times the measured."}, "notes": ["BoltzTraP2 interpolated the bands from 994 irreducible k-points. The sums over the Fermi surface are at 300 K, without spin–orbit coupling. The plasma frequency is Drude's, unscreened. All electrons are taken to have one mean free path λ, which isn't calculated. Correlations that make electrons heavier are left out."], "caution": "Some of these results are doubtful; see the notes after them.", "structure": {"cell": {"a": 6.044, "b": 3.607, "c": 6.886, "beta": 90.68}, "sites": [["Zr", "1a", 0, 0, 0], ["Ti", "1b", 0.0521, 0.5, 0.6309], ["Ti", "1b", 0.5444, 0.5, 0.4885], ["Ni", "1a", 0.384, 0, 0.7559], ["Ni", "1a", 0.8812, 0, 0.3767], ["Ni", "1b", 0.1592, 0.5, 0.2602], ["Ni", "1b", 0.6645, 0.5, 0.8737], ["P", "1a", 0.2618, 0, 0.4335], ["P", "1a", 0.7549, 0, 0.6826], ["P", "1b", 0.3017, 0.5, 0.939], ["P", "1b", 0.7631, 0.5, 0.1981]], "relaxed_in": "r²SCAN", "starting_structure": "a calculated one from the Open Quantum Materials Database"}, "values": {"plasma_frequency_eV": 1.08, "rms_fermi_velocity_1e5_m_per_s": 1.84, "resistivity_times_mean_free_path_1e-16_ohm_m2": 87.2, "lowest_plasma_frequency_eV": 0.9, "highest_plasma_frequency_eV": 1.23, "resistivity_times_mean_free_path_along_best_axis_1e-16_ohm_m2": 71.1, "resistivity_times_mean_free_path_along_worst_axis_1e-16_ohm_m2": 128}, "ground_state": {"method": "r²SCAN", "program": "dft", "energy_above_hull_meV_per_atom": 49, "magnetic_order": "none"}, "notes_on_the_results": {"notes": ["The plasma frequency is 1.23 eV at 10° from [10−1], 1.09 along b and 0.90 at 3° from [101], with a root mean square of 1.08. On their own k-mesh, these sums have 0.18 states per eV and atom at the Fermi level.", "The resistivity times λ is 71.1 × 10⁻¹⁶ Ω m² at 9° from [10−1], 79.9 along b and 128 at 2° from [101], with a harmonic mean of 87.2.", "In this method it has few carriers, whose number rests on a slight overlap of the bands, so these figures are only rough."]}, "run_times": {"this_property": ["r²SCAN single point with band energies, 5 runs (11 atoms, 288 k-points): from 17 s (bands at 140 k-points) to 37 s (bands at 994 k-points) on 16 vCPUs (AMD EPYC), summing to 2.2 min.", "BoltzTraP2, band interpolation and Boltzmann transport, 3 runs (11 atoms): from 3 s (4 bands, 140 irreducible k-points) to 5 s (5 bands, 994 irreducible k-points) on 4 vCPUs (AMD EPYC), summing to 11 s.", "Together these used 36 vCPU-minutes."]}}